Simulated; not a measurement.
{"material": "amorphous BeO on GaN", "family": "amorphous insulators on GaN and silicon carbide", "design": {"channel": "GaN", "host": "Be", "guest": null, "share": 0.4, "nitrogen": 0}, "what": "band alignment of amorphous BeO on GaN(0001)", "method": "The line-up is the mean of 10 stacks in r²SCAN, and the insulator's edges are the median of 6 vibrating cells in dielectric-dependent PBE0. All were quenched with the learned potential PET-MAD. The channel's edges are HSE06's, with spin–orbit coupling. The code is our DFT code, but for the channel's lattice and spin–orbit shift and the permittivity, which are VASP's. The interfaces are abrupt, with no interlayer. A stack has a gap if r²SCAN gives it over 0.3 eV at its one k-point. The others are averaged in, and the barriers are unsound if they are the majority. The optical permittivity is from r²SCAN in VASP.", "check_against_measurements": {"summary": "Barriers for holes were compared with 18 photoemission values from three groups, mostly of simple oxides on GaN. A change of insulator within one group's values was 0.63 eV off, against 1.03 eV for predicting no change, but among the metal oxides alone it was hardly better than predicting no change. Barriers for electrons failed the same check (1.6 eV off, no better than no change), and oxynitrides, the interface's own dipole and the other properties are unchecked.", "properties": {"barrier for holes": {"bar": "missed, with an error in a change of 0.63 eV, where 0.5 was allowed and predicting no change gives 1.03", "least_change_taken_as_resolved": "0.65 eV"}}, "failed": {"barrier for electrons": "an error in a change of 1.63 eV, against a bar of 0.50 and 1.60 for predicting no change"}}, "known_limit": "Against 12 measured cases on GaN and SiC, ten of this method's conduction edges were within about 0.8 eV, as often high as low. MgO's was about 3 eV too low, and that of an oxide of Al and Ti 1.5 eV too high. So a change in the barrier for electrons between insulators was no better than predicting none.", "caveats": ["By our own rule, a cell is partly crystallised if its cations' strongest Bragg peak is over half a perfect crystal's. Glassy ones have 0.15 to 0.4 of it, and some lie between.", "The hybrid's gaps of these glasses can miss those of real films by about 2 eV either way. Silica's is 9.9 eV against a measured 8.9 (Afanas'ev and Stesmans, 2000), and MgO's barriers on GaN are 2.3 eV for holes and 0.1 for electrons, against a measured 1.2 and 2.8 (Supardan and colleagues, 2019)."], "percent_of_stacks_with_a_gap": 100.0, "channel_gap_ev": 3.154, "values": {"electron_barrier_ev": 3.134, "hole_barrier_ev": 2.047, "insulator_gap_ev": 8.335, "density_g_cm3": 2.383, "optical_permittivity": 2.65}, "standard_errors_of_sampling": {"electron_barrier_ev": 0.122, "hole_barrier_ev": 0.108, "insulator_gap_ev": 0.094, "density_g_cm3": 0.022, "optical_permittivity": 0.014}, "partly_crystallised_but_counted_with_the_rest": {"stacks": "0 of 10", "cells_of_the_glass": "0 of 6"}, "definitions": "The barrier for holes is the channel's valence edge less the insulator's, and that for electrons is the insulator's conduction edge less the channel's. By our own rule, the glass's valence edge passes over one filled level for every 20 anions, which in oxides usually puts it 0.2 to 0.7 eV under the highest, and with nitrogen can put it further. Its conduction edge passes over up to as many empty levels that are spread over fewer than ten atoms.", "run_times": ["r²SCAN and HSE06 on the channel's crystal in our DFT code (4 atoms): 11 s on 16 vCPUs (Intel Xeon).", "melt, quench and vibrations of the glass with PET-MAD, 6 runs (152 atoms): 3,662 to 5,825 s each on 4 vCPUs (AMD EPYC).", "r²SCAN relaxation of the glass in our DFT code, 6 runs (152 atoms): 61 to 230 s each on 16 vCPUs (AMD EPYC, Intel Xeon).", "levels of the glass in our DFT code, once with HSE06 and twice with dielectric-dependent PBE0, 6 runs (152 atoms): 126 to 235 s each on 16 vCPUs (AMD EPYC, Intel Xeon).", "melt and quench of the insulator on the channel with PET-MAD, 10 runs (337 atoms): 764 to 3,295 s each on 16 vCPUs (AMD EPYC, Intel Xeon).", "r²SCAN relaxation of the stack in our DFT code, 10 runs (427 atoms): 246 to 513 s each on 16 vCPUs (AMD EPYC, Intel Xeon)."]}